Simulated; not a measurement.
{"material": "amorphous La₂Hf₂O₇", "defect": "Ru in place of Hf", "method": "These results are calculated by density functional theory, in the hybrid HSE06 unless a key names another functional. The film is modelled by 6 periodic cells, with no surface, which were chosen from 8 for a low energy and a wide gap. First the learned potential PET-MAD-S 1.6 quenched them from the melt at about 80 K/ps, with springs to keep hot anions from pairing. r²SCAN then aged each by keeping whichever of over 100 local disturbances lowered it, and r²SCAN+rVV10 relaxed it to zero stress. Plain r²SCAN then relaxed its atoms once more. Each site is a random Hf atom of a cell. The film only relaxes about the defect, and isn't melted or annealed with it, so an impurity that was there during growth may be bonded otherwise. Our plane-wave PAW DFT code relaxed each charge at fixed volume and spin, first in r²SCAN (500 eV) from distorted starts and from the neighbouring charges' structures, and then in HSE06 (450 eV) from the best of those, at Γ. Spin–orbit coupling and zero-point motion are left out. Charged cells have Kumagai and Oba's correction, and vertical levels that of Gake et al., both in our own code, with the film's dielectric constants from perturbation theory in r²SCAN, at Γ in one to three of its cells.", "known_error": "In our tests, mostly on vacancies, H and main-group guests in oxides and nitrides, a site's thermodynamic level in HSE06 moved by 0.05 eV in VASP at the same structures (root mean square), by 0.2 in a cell four times as large, and by 0.2 with 60% more starts, which moved a mean of six sites by 0.1. Most hardly moved, and a few by 1 eV or more. Those starts moved HSE06's vertical levels by 0.4 eV, and formation energies in both HSE06 and r²SCAN by 0.2, apart from two sites in Si₃N₄. Where we compared them, HSE06's gaps of such cells lay from about 1.5 eV under measured ones (SiO₂ and AlN) to about 1 over (Nb₂O₅), so whether a level near an edge is in a real film's gap isn't settled.", "check_against_measurements": "In HSE06, eleven vertical levels in amorphous oxides were 0.9 eV from measured absorption, photoemission and detrapping energies (root mean square), which misses our bar of 0.6, though an absorption also has the attraction that these leave out. The error in a change was 1.2 eV, against 2.1 for predicting none. HSE06's thermodynamic levels in two silicate glasses failed against redox potentials in melts: under 80% of pairs were in order, and changes were worse than predicting none. A melt compensates each charge and these cells don't, and the errors follow the defect's charge, by about 1 eV for each unit.", "definitions": "A level is the Fermi level at which two relaxed charges are equal in energy, whatever barrier lies between them. A vertical level keeps the atoms of its first charge, and has no attraction between electron and hole. Each method's edges are its own highest filled and lowest empty levels of the same cell with nothing added. They can be tail states, and they and the film's own traps can lie on the miscoordinated atoms that a fast quench leaves. U is the level at which a charge gains an electron less that at which it loses one. It is given only at sites where every carrier is on or beside the defect, and the spin on the Ru changes in both steps with no bond between anions made or broken, so its mean needn't be the difference of the mean levels. A carrier counts as spread if under about half of it lies in a sphere of 15 atoms' volume. So small a cell can't hold a shallow, hydrogen-like state. A state with no unpaired electron is spin-restricted. Each method has its own state of each charge, which is the lowest that it found, except that one with a spread carrier has to be 0.7 eV lower to count, and one with a carrier trapped elsewhere 0.5 eV. Charges that weren't tried can be lower, as the film itself can trap further carriers. A bond is any contact within 0.45 Å of the covalent radii's sum that no third atom bridges at over 80°. Formation energies have the Fermi level at the method's own valence edge, and exchange atoms with hcp Ru and hcp Hf. They leave out what the glass itself gained, where undoing the defect shows a gain. If the Ru held all the change, its formal valence would be the charge plus 4. An atom's spin or share is that in its Voronoi cell.", "charges_tried": ["+2", "+1", "0", "−1", "−2"], "site": "5 of 6", "place_angstrom": [5.61, 8.45, 5.95], "bonds_of_the_Hf_that_was_there_in_r2scan": "O at 1.99, O at 2.06, O at 2.06, O at 2.06, O at 2.15, O at 2.27 Å", "the_host_cells_atoms_by_number_of_bonds_in_r2scan": {"Hf": {"5": 2, "6": 14, "7": 4}, "La": {"5": 2, "6": 7, "7": 5, "8": 5, "9": 1}, "O": {"3": 24, "4": 44, "5": 2}}, "structure_before_relaxing_made_from_the_r2scan_host": {"lattice_angstrom": [[11.899, -0.365, -0.231], [-0.368, 11.691, 0.046], [-0.236, 0.042, 11.936]], "positions_angstrom": {"Hf1": [4.36, 4.83, 10.42], "Hf2": [-0.36, 4.42, 7.81], "Hf3": [10.73, 1.44, 4.86], "Hf4": [8.72, 1.17, 11.61], "Hf5": [6.65, 6.74, 0.29], "Hf6": [11.74, 10.72, 6.38], "Hf7": [5.4, 2.03, 7.09], "Hf8": [2.79, 7.73, 11.57], "Hf9": [6.0, 10.25, 0.56], "Hf10": [6.5, 5.55, 7.18], "Hf11": [2.76, 11.02, 0.64], "Hf12": [8.7, 8.66, 7.18], "Hf13": [7.12, 3.21, 9.58], "Hf14": [0.74, 11.74, 2.92], "Hf15": [0.23, 8.79, 0.29], "Hf16": [10.09, 6.16, 1.78], "Hf17": [4.62, 1.49, 10.52], "Hf18": [5.5, 7.94, 9.35], "Hf19": [1.85, 5.92, 2.36], "La20": [-0.14, 8.06, 8.84], "La21": [0.71, 4.79, 11.11], "La22": [3.4, 2.8, 1.83], "La23": [7.31, 3.71, 1.19], "La24": [11.99, 7.3, 4.8], "La25": [2.93, 6.33, 7.58], "La26": [9.12, 5.72, 10.31], "La27": [10.98, 2.93, 1.85], "La28": [7.02, 1.03, 3.57], "La29": [3.44, -0.05, 5.24], "La30": [1.87, 1.81, 8.21], "La31": [3.19, 10.28, 8.99], "La32": [7.8, 8.74, 3.3], "La33": [9.36, 0.71, 7.9], "La34": [5.45, 5.25, 4.05], "La35": [9.36, 4.45, 4.96], "La36": [8.66, 9.44, 10.55], "La37": [0.07, 0.48, 10.92], "La38": [1.88, 3.38, 5.0], "La39": [3.7, 8.69, 3.12], "O40": [1.29, 7.78, 7.06], "O41": [9.64, 0.12, 10.1], "O42": [6.62, 1.69, 10.95], "O43": [0.68, 1.42, 6.04], "O44": [7.0, 8.5, 1.05], "O45": [8.78, 3.09, 10.68], "O46": [7.85, 4.75, 8.45], "O47": [10.32, 2.72, 6.73], "O48": [5.09, 5.92, 8.73], "O49": [0.65, 10.6, 4.66], "O50": [2.71, 0.61, 10.42], "O51": [10.71, 8.88, 6.57], "O52": [8.85, 2.06, 4.51], "O53": [3.42, 2.11, 6.47], "O54": [6.28, 10.62, 2.55], "O55": [11.52, 3.2, 4.21], "O56": [5.49, 9.63, 10.47], "O57": [7.5, 9.18, 5.56], "O58": [4.84, 6.54, 6.11], "O59": [4.14, 9.15, 0.79], "O60": [2.59, 5.08, 9.62], "O61": [9.22, 4.46, 2.61], "O62": [2.23, 7.07, 4.05], "O63": [4.69, 6.82, 11.15], "O64": [7.81, 10.96, 0.09], "O65": [1.83, 11.06, 7.26], "O66": [4.22, 9.64, 5.16], "O67": [-0.05, 6.1, 2.98], "O68": [11.06, 9.44, 10.42], "O69": [7.27, 1.94, 8.03], "O70": [8.5, 1.77, 1.54], "O71": [8.41, 5.88, 0.6], "O72": [2.38, 1.5, 3.67], "O73": [8.27, 10.13, 8.27], "O74": [9.85, 11.44, 5.93], "O75": [7.48, 5.72, 5.44], "O76": [6.91, 7.59, 7.59], "O77": [1.32, 3.99, 1.63], "O78": [6.42, 4.71, 10.98], "O79": [11.2, 5.35, 9.08], "O80": [2.66, 5.85, 12.44], "O81": [10.92, 1.37, 0.15], "O82": [5.02, 3.19, 9.2], "O83": [7.24, 7.44, 10.39], "O84": [5.66, 3.89, 6.37], "O85": [4.77, 9.0, 7.75], "O86": [11.01, 5.53, 6.2], "O87": [10.32, 7.76, 0.46], "O88": [5.79, 7.75, 3.93], "O89": [1.85, 9.72, 11.23], "O90": [11.32, 0.68, 3.07], "O91": [0.34, 10.52, 1.32], "O92": [1.78, 7.91, 1.48], "O93": [3.21, 4.65, 3.4], "O94": [5.77, 2.87, 2.82], "O95": [1.49, 4.3, 7.12], "O96": [9.46, 7.66, 8.78], "O97": [2.02, 0.97, 1.05], "O98": [0.25, 3.07, 9.37], "O99": [-0.05, 0.22, 8.43], "O100": [5.94, 5.64, 1.81], "O101": [0.79, 7.34, 10.96], "O102": [4.95, 0.15, 0.26], "O103": [3.96, 3.14, 11.55], "O104": [9.7, 7.32, 3.42], "O105": [10.92, 4.94, 0.22], "O106": [3.21, 7.97, 9.54], "O107": [2.75, 10.79, 2.68], "O108": [4.66, 0.71, 8.61], "O109": [5.71, 0.85, 5.55], "Ru110": [5.61, 8.45, 5.95]}}, "gap_in_hse06_ev": 5.45, "gap_in_r2scan_ev": 4.37, "levels": [{"charges": "+2/+1", "above_valence_edge_in_hse06_ev": 1.16, "below_conduction_edge_in_hse06_ev": 4.29, "above_valence_edge_in_r2scan_ev": 0.73}, {"charges": "+1/0", "above_valence_edge_in_hse06_ev": 2.28, "below_conduction_edge_in_hse06_ev": 3.17, "above_valence_edge_in_r2scan_ev": 1.85}, {"charges": "0/−1", "above_valence_edge_in_hse06_ev": 3.05, "below_conduction_edge_in_hse06_ev": 2.4, "above_valence_edge_in_r2scan_ev": 2.47}, {"charges": "−1/−2", "above_valence_edge_in_hse06_ev": 3.79, "below_conduction_edge_in_hse06_ev": 1.66, "above_valence_edge_in_r2scan_ev": 2.92}], "vertical_levels": [{"from_charge": "+2", "to_charge": "+1", "above_valence_edge_in_hse06_ev": 2.32, "below_conduction_edge_in_hse06_ev": 3.13}, {"from_charge": "+1", "to_charge": "+2", "above_valence_edge_in_hse06_ev": 0.14, "below_conduction_edge_in_hse06_ev": 5.31}, {"from_charge": "+1", "to_charge": "0", "above_valence_edge_in_hse06_ev": 3.2, "below_conduction_edge_in_hse06_ev": 2.25}, {"from_charge": "0", "to_charge": "+1", "above_valence_edge_in_hse06_ev": 1.39, "below_conduction_edge_in_hse06_ev": 4.06}, {"from_charge": "0", "to_charge": "−1", "above_valence_edge_in_hse06_ev": 4.03, "below_conduction_edge_in_hse06_ev": 1.42}, {"from_charge": "−1", "to_charge": "0", "above_valence_edge_in_hse06_ev": 2.07, "below_conduction_edge_in_hse06_ev": 3.38}, {"from_charge": "−1", "to_charge": "−2", "above_valence_edge_in_hse06_ev": 5.25, "below_conduction_edge_in_hse06_ev": 0.2}, {"from_charge": "−2", "to_charge": "−1", "above_valence_edge_in_hse06_ev": 2.41, "below_conduction_edge_in_hse06_ev": 3.04}], "u_by_charge_in_hse06_ev": {"+1": 1.12, "0": 0.77, "−1": 0.74}, "states_in_hse06": [{"charge": "+2", "unpaired_electrons": 2, "carriers": "on or beside the defect", "lowest_of_the_charges_tried_at_fermi_levels": "below 1.16 eV", "formation_energy_in_r2scan_ev": 6.34, "correction_included_in_hse06_ev": 0.16, "bonds_of_the_added_Ru": "O at 1.78, O at 1.84, O at 1.84, O at 1.87, O at 2.04, O at 2.17 Å", "atoms_with_most_spin": [{"atom": "Ru110", "spin": 1.29}, {"atom": "O66", "spin": 0.21, "from_the_added_atom_angstrom": 1.8, "bonds": "Ru at 1.78, La at 2.43, La at 2.51 Å"}, {"atom": "O85", "spin": 0.18, "from_the_added_atom_angstrom": 1.9, "bonds": "Ru at 1.87, Hf at 2.13, La at 2.59 Å"}], "unpaired_electrons_tried_in_either_method": [0, 2], "starts": {"HSE06": 1, "r²SCAN": 14}, "largest_force_ev_per_angstrom": 0.025, "relaxed_positions_of_atoms_that_moved_over_0.15_angstrom": {"Hf11": [2.75, 10.92, 0.77], "O50": [2.64, 0.7, 10.29], "O57": [7.26, 9.22, 5.67], "O58": [4.88, 6.77, 6.14], "O66": [4.4, 9.55, 5.28], "O75": [7.4, 5.5, 5.41], "O84": [5.39, 4.0, 6.45], "O85": [4.96, 9.07, 7.65], "O88": [5.86, 7.77, 4.1], "O107": [2.8, 10.71, 2.8]}}, {"charge": "+1", "unpaired_electrons": 3, "carriers": "on or beside the defect", "lowest_of_the_charges_tried_at_fermi_levels": "above 1.16 eV and below 2.28 eV", "formation_energy_in_r2scan_ev": 7.06, "correction_included_in_hse06_ev": -0.01, "bonds_of_the_added_Ru": "O at 1.86, O at 1.93, O at 1.95, O at 1.98, O at 2.00, O at 2.08 Å", "atoms_with_most_spin": [{"atom": "Ru110", "spin": 2.04}, {"atom": "O66", "spin": 0.26, "from_the_added_atom_angstrom": 1.9, "bonds": "Ru at 1.86, La at 2.33, La at 2.44 Å"}, {"atom": "O57", "spin": 0.17, "from_the_added_atom_angstrom": 2.0, "bonds": "Ru at 1.98, Hf at 2.13, La at 2.39 Å"}, {"atom": "O85", "spin": 0.16, "from_the_added_atom_angstrom": 1.9, "bonds": "Ru at 1.93, Hf at 2.07, La at 2.58 Å"}], "other_minima": [{"uncorrected_energy_over_this_in_hse06_ev": 0.28, "unpaired_electrons": 1}], "unpaired_electrons_tried_in_either_method": [1, 3], "starts": {"HSE06": 2, "r²SCAN": 11}, "largest_force_ev_per_angstrom": 0.021, "relaxed_positions_of_atoms_that_moved_over_0.15_angstrom": {"Hf11": [2.77, 10.86, 0.83], "La39": [3.79, 8.56, 3.19], "O50": [2.64, 0.75, 10.25], "O57": [7.35, 9.38, 5.63], "O66": [4.39, 9.51, 5.24], "O75": [7.38, 5.41, 5.38], "O76": [6.98, 7.51, 7.35], "O84": [5.39, 3.93, 6.44], "O85": [4.99, 9.01, 7.69], "O88": [5.95, 7.73, 4.12], "O107": [2.8, 10.65, 2.85]}}, {"charge": "0", "unpaired_electrons": 2, "carriers": "on or beside the defect", "lowest_of_the_charges_tried_at_fermi_levels": "above 2.28 eV and below 3.05 eV", "formation_energy_in_r2scan_ev": 8.91, "bonds_of_the_added_Ru": "O at 1.91, O at 2.00, O at 2.01, O at 2.06, O at 2.08, O at 2.11 Å", "atoms_with_most_spin": [{"atom": "Ru110", "spin": 1.49}, {"atom": "O66", "spin": 0.15, "from_the_added_atom_angstrom": 1.9, "bonds": "Ru at 1.91, La at 2.29, La at 2.35 Å"}], "other_minima": [{"uncorrected_energy_over_this_in_hse06_ev": 0.19, "unpaired_electrons": 0}, {"uncorrected_energy_over_this_in_hse06_ev": 0.5, "unpaired_electrons": 4}], "unpaired_electrons_tried_in_either_method": [0, 2, 4], "starts": {"HSE06": 3, "r²SCAN": 14}, "largest_force_ev_per_angstrom": 0.017, "relaxed_positions_of_atoms_that_moved_over_0.15_angstrom": {"Hf11": [2.78, 10.86, 0.84], "La39": [3.77, 8.55, 3.24], "O50": [2.64, 0.78, 10.25], "O57": [7.45, 9.33, 5.6], "O66": [4.31, 9.53, 5.24], "O75": [7.41, 5.48, 5.39], "O76": [6.95, 7.54, 7.43], "O84": [5.47, 3.89, 6.42], "O88": [5.9, 7.7, 4.07], "O97": [2.13, 0.89, 1.11], "O107": [2.79, 10.66, 2.86]}}, {"charge": "−1", "unpaired_electrons": 1, "carriers": "on or beside the defect", "lowest_of_the_charges_tried_at_fermi_levels": "above 3.05 eV and below 3.79 eV", "formation_energy_in_r2scan_ev": 11.38, "correction_included_in_hse06_ev": 0.18, "bonds_of_the_added_Ru": "O at 2.01, O at 2.01, O at 2.07, O at 2.13, O at 2.19, O at 2.21 Å", "atoms_with_most_spin": [{"atom": "Ru110", "spin": 0.81}], "other_minima": [{"uncorrected_energy_over_this_in_hse06_ev": 0.3, "unpaired_electrons": 3}, {"uncorrected_energy_over_this_in_hse06_ev": 1.01, "unpaired_electrons": 5}], "unpaired_electrons_tried_in_either_method": [1, 3, 5], "starts": {"HSE06": 4, "r²SCAN": 15}, "largest_force_ev_per_angstrom": 0.022, "relaxed_positions_of_atoms_that_moved_over_0.15_angstrom": {"Hf11": [2.8, 10.86, 0.85], "La39": [3.78, 8.56, 3.3], "O50": [2.64, 0.81, 10.24], "O57": [7.48, 9.36, 5.61], "O75": [7.42, 5.53, 5.37], "O107": [2.76, 10.68, 2.86]}}, {"charge": "−2", "unpaired_electrons": 2, "carriers": "on or beside the defect", "lowest_of_the_charges_tried_at_fermi_levels": "above 3.79 eV", "formation_energy_in_r2scan_ev": 14.31, "correction_included_in_hse06_ev": 0.5, "bonds_of_the_added_Ru": "O at 1.94, O at 1.98, O at 2.06, O at 2.19, La at 3.44 Å", "atoms_with_most_spin": [{"atom": "Ru110", "spin": 1.69}, {"atom": "O85", "spin": 0.11, "from_the_added_atom_angstrom": 1.9, "bonds": "Ru at 1.94, Hf at 2.03, La at 2.33 Å"}], "other_minima": [{"uncorrected_energy_over_this_in_hse06_ev": 0.69, "unpaired_electrons": 4}], "unpaired_electrons_tried_in_either_method": [0, 2, 4], "starts": {"HSE06": 2, "r²SCAN": 16}, "largest_force_ev_per_angstrom": 0.012, "relaxed_positions_of_atoms_that_moved_over_0.15_angstrom": {"Hf7": [5.54, 1.95, 7.04], "Hf10": [6.35, 5.55, 7.04], "Hf11": [2.82, 10.83, 0.88], "La24": [11.83, 7.12, 4.81], "La32": [7.56, 8.12, 3.62], "La34": [5.38, 4.98, 4.05], "La35": [9.11, 4.36, 4.95], "La39": [3.57, 8.54, 3.39], "O40": [1.1, 7.56, 7.04], "O45": [8.85, 3.01, 10.51], "O50": [2.65, 0.89, 10.22], "O51": [10.76, 8.95, 6.73], "O53": [3.56, 2.18, 6.49], "O54": [6.12, 10.66, 2.6], "O56": [5.41, 9.52, 10.63], "O57": [8.18, 9.22, 5.34], "O58": [4.49, 5.47, 6.13], "O59": [4.13, 9.07, 0.98], "O62": [2.05, 6.9, 4.06], "O66": [3.78, 9.5, 5.42], "O67": [-0.1, 5.97, 2.83], "O69": [7.34, 1.82, 8.11], "O74": [9.94, 11.54, 6.03], "O75": [7.36, 5.88, 5.27], "O77": [1.29, 3.93, 1.46], "O84": [6.32, 3.61, 6.21], "O85": [4.99, 9.35, 7.93], "O86": [10.76, 5.48, 6.11], "O88": [5.43, 7.59, 4.37], "O91": [0.41, 10.43, 1.44], "O93": [3.16, 4.57, 3.25], "O100": [6.09, 5.76, 1.94], "O102": [4.87, 0.05, 0.17], "O104": [9.69, 7.1, 3.44], "O107": [2.75, 10.73, 2.89], "O108": [4.82, 0.67, 8.66], "Ru110": [5.25, 8.44, 6.24]}}]}